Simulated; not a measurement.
{"formula": "K2ScUTe4", "space_group": "P2/m", "property": "magnetic ground state among collinear orders", "method": {"name": "r²SCAN+rVV10", "program": "dft", "known_error": "On compounds of Ce, Yb and the actinides in our tests, it told rightly whether a magnet has a net moment or is an antiferromagnet in 29 of 41, and gave moments to 30 of 43 that have no magnetic order."}, "notes": ["The moments are spins alone, and a site's is that within a sphere whose radius is about 0.4 of its atom's shortest bond.", "The values with spin–orbit coupling rest on a further run, with no atom moved and the spins started along c. All the others leave it out.", "A partly filled 5f shell has several states in r²SCAN, and a calculation can end in one that is up to 0.1 eV per atom above the lowest, with another gap and another ranking of the magnetic orders.", "The moments on uranium are the spins alone, without the orbital moment, which opposes the spin and is usually as large or larger. The real moments on uranium, and their order, may be quite different, or they may vanish.", "With spin–orbit coupling a gap in r²SCAN+rVV10 is usually too narrow, so it needn't be nearer the real one than the gap without."], "caution": "Some of these results are doubtful; see the notes after them.", "values": {"magnetic_order": "antiferromagnetic", "kind_of_order_is_decided_in_this_method": true, "net_moment_μB_per_formula_unit": 0.0, "site_moments_μB": {"U": [2.77, -2.77]}, "with_spin_orbit": {"sizes_of_spin_moments_μB": {"U": 2.57}}, "without_it_on_the_same_k_points": {"sizes_of_spin_moments_μB": {"U": 2.78}}}, "structure": {"cell": {"a": 7.707, "b": 4.432, "c": 8.486, "beta": 107.44}, "sites": [["K", "1a", 0, 0, 0], ["K", "1e", 0.5, 0.5, 0], ["Sc", "1f", 0, 0.5, 0.5], ["U", "1g", 0.5, 0, 0.5], ["Te", "2m", 0.2195, 0, 0.7044], ["Te", "2n", 0.2455, 0.5, 0.2868]], "relaxed_in": "r²SCAN+rVV10", "starting_structure": "a calculated one from the Alexandria database"}, "ground_state": {"method": "r²SCAN+rVV10", "program": "dft", "energy_above_hull_meV_per_atom": 17}, "notes_on_the_results": {"notes": ["By their coarse meshes of k-points, the list's energies can be several meV off.", "Spins are parallel out to 4.43 Å, and opposed in all of the U–U pairs at 7.71 Å and in all at 8.49 Å. The spins form alternating (1 0 −1) layers, 6.5 Å apart.", "This is the lowest state found from nine collinear starts. The list's distances and energies, per U, are from rougher runs with fewer k-points, on the structure relaxed from parallel spins. With the two compared states relaxed and with the full k-points, this state lies 3.6 meV per U below parallel spins. The list leaves out further states, from −6.9 up.", "In r²SCAN+rVV10, a gap as narrow as this crystal's is often half the real one, or less."]}}